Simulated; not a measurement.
{"formula": "V3Ir3Pt2", "space_group": "Immm", "property": "Bader charges", "method": {"name": "r²SCAN, with Bader's analysis of the density", "program": "our DFT code", "known_error": "In our tests on over 100 crystals, our DFT code's and VASP's mean charges of an element differed by 0.01 e in the median, and by about 0.3 e at most, in perchlorates, where our DFT code's match a calculation with all the electrons."}, "notes": ["Sites are numbered by element in the order of the structure's list, and are given only where an element's atoms differ by 0.05 e or more.", "A Bader charge is not an oxidation state: in a salt it's usually smaller, and in an alloy it also counts how the atoms share the space.", "Our own script averages the atoms' charges, and gives any maximum of the density on a bond between two like atoms of a non-metal or metalloid to those atoms.", "Electrons between the atoms, as in an electride, count as an atom's unless the density has a maximum there.", "The values leave out spin–orbit coupling."], "caution": "The crystal's structure or ground state is in some doubt; see the notes after the results.", "structure": {"cell": {"a": 3.735, "b": 3.836, "c": 15.596}, "sites": [["V", "2a", 0, 0, 0], ["V", "4j", 0.5, 0, 0.379], ["Ir", "2c", 0.5, 0.5, 0], ["Ir", "4j", 0.5, 0, 0.1216], ["Pt", "4i", 0, 0, 0.2528]], "relaxed_in": "r²SCAN", "starting_structure": "a calculated one from the Alexandria database"}, "values": {"mean_charges_e": {"V": 1.23, "Ir": -0.86, "Pt": -0.54}, "charges_of_unlike_sites_e": {"V1": 1.14, "V2": 1.27, "Ir1": -1.05, "Ir2": -0.77}, "mean_basin_volumes_Å3": {"V": 9.1, "Ir": 17.3, "Pt": 16.3}}, "ground_state": {"method": "r²SCAN", "program": "our DFT code", "energy_above_hull_meV_per_atom": 95, "magnetic_order": "antiferromagnetic", "kind_of_order_is_decided_in_this_method": false}, "notes_on_the_results": {"notes": ["The remaining notes are on the crystal's structure and ground state.", "The magnetic order is undecided, since the lowest states are too close to rank with confidence. Only some starts reach its moments, and DFT often gives such a metal moments that the real one lacks, so this one's may not be real."]}, "run_times": {"this_property": ["Our DFT code, r²SCAN single point with Bader charges (16 atoms, 400 k-points, spin-polarised): 92 s on 16 vCPUs (AMD EPYC)."]}}